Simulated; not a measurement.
{"formula": "Cu2Ga2Se3S", "space_group": "C2", "property": "point defect", "of": {"defect": "S vacancy"}, "method": {"name": "r²SCAN supercell at one k-point, searched from several starting structures in PBEsol, corrected for its size, and set against HSE06's band edges", "program": "VASP 6.6.1, with our DFT code for the band edges and the permittivity, and pydefect 0.10.1 for the correction", "known_error": "Seven anion vacancies' levels were 0.6 eV from measured ones on average; formation energies were 0.5 eV off for Schottky and Frenkel pairs, nearly all in halides, and a like calculation of neutral oxygen vacancies was 0.8 eV off."}, "notes": ["Charges from +2 to −2 were calculated, in a supercell of 48 atoms whose images lie 10.3 Å apart. There, at one mean-value k-point, away from Γ, VASP relaxed twelve defect structures with PBEsol, and then, with r²SCAN, the best at each charge that the defect held. A relaxation stops, often at its first step in the second functional, once it is predicted to gain under 4 meV more in the first or 8 meV in the second, and that gain is counted. One that runs out of steps may have up to 50 meV left. The size correction (after Kumagai and Oba) uses a static permittivity of 11.0 to 11.8 by axis.", "The remaining notes are on the crystal's structure and ground state.", "r²SCAN puts Cu's and Ag's filled d levels too high, so such a compound's gap is typically 0.6 to 1.1 eV too narrow, and can close."], "caution": "Some of these results are doubtful; see the notes after them.", "structure": {"cell": {"a": 12.236, "b": 5.542, "c": 5.526, "beta": 116.53}, "sites": [["Cu", "4c", 0.1177, 0, 0.8518], ["Ga", "4c", 0.1232, 0.4804, 0.3787], ["Se", "2a", 0, 0.7396, 0], ["Se", "4c", 0.2502, 0.735, 0.7568], ["S", "2b", 0, 0.2409, 0.5]], "relaxed_in": "r²SCAN", "starting_structure": "a calculated one from the Open Quantum Materials Database"}, "values": {"host_band_gap_eV": 1.54, "stable_charges": null, "transition_levels": [{"charges": "0/-1", "above_valence_band_eV": null, "below_conduction_band_eV": null}, {"charges": "-1/-2", "above_valence_band_eV": 1.5, "below_conduction_band_eV": 0.04}], "formation_energy_with_fermi_level_at_valence_band_top_eV": {"0": null, "-1": 2.77, "-2": 4.26}, "formation_energy_with_fermi_level_in_mid_gap_eV": null, "growth_for_these_energies": {"favours_the_defect": "most", "chemical_potentials_from_elements_at_0_K_eV": {"S": -1.19}, "in_equilibrium_with": ["elemental Cu", "solid CuGaSe₂ from the Materials Project", "solid GaSe from the Materials Project"]}, "opposite_growth": {"chemical_potentials_from_elements_at_0_K_eV": {"S": -0.28}, "in_equilibrium_with": ["elemental Se", "solid CuGaS₂ from the Materials Project"], "adds_to_formation_energy_eV": 0.91}, "unpaired_electrons": {"0": 0, "-1": 1, "-2": 0}}, "ground_state": {"method": "r²SCAN", "program": "our DFT code", "energy_above_hull_meV_per_atom": 4, "magnetic_order": "none"}, "notes_on_the_results": {"notes": ["Aligned by the mean electrostatic potential, HSE06's valence-band top lies 0.61 eV below r²SCAN's, and its conduction-band bottom 0.20 eV above r²SCAN's, whose gap is 0.73 eV with the supercell's settings. Unless it is said below, a deep level stays put while those edges move, so its depth changes by that edge's shift.", "At a charge of 0, its 2 nearest Cu (at first 2.27 Å away) move about 0.05 Å inwards, and its 2 nearest Ga (at first 2.32 Å away) move about 0.55 Å inwards. At a charge of −1, with one unpaired electron and 59% of the atoms' spin on two Ga, two Cu and two Se, its 2 nearest Cu (at first 2.27 Å away) move about 0.75 Å inwards, and its 2 nearest Ga (at first 2.32 Å away) move about 0.45 Å inwards. At a charge of −2, its 2 nearest Cu (at first 2.27 Å away) move about 0.8 Å inwards, and its 2 nearest Ga (at first 2.32 Å away) move about 0.45 Å inwards.", "These energies put the crystal 4 meV per atom above its competing phases of other formulas, which is within the functional's error, so it is taken as level with them, which narrows the chemical potentials' range or fixes them.", "The following capture's numbers are only for information, and aren't settled, since the energy of one of its two charges isn't. At a charge of −1 the defect can capture a hole from the valence-band top, which frees 0.83 eV. Its luminescence isn't settled, since with the atoms held the charge of 0 came out below its relaxed state, so these numbers are only for information. The relaxation is −0.24 eV within the cell, and −0.20 eV with the correction for its size, which would put the emission's peak at 1.04 eV.", "That near the conduction-band bottom, and at so high a charge, (−1/−2) may not lie in the gap at all, given the error of the correction for the cell's size.", "At a charge of 0 the search missed a lower structure, that of the next charge, so its energy and levels aren't settled. That charge may be the lowest in mid-gap, so the energy there isn't settled.", "These numbers aren't settled, and are only for information. The charges that came out stable are 0, −1 and −2. With the Fermi level at the valence-band top, the formation energy came out at 1.94 eV at a charge of 0. Counted from the valence-band top, the runs put the level (0/−1) at 0.83 eV. In mid-gap the formation energy came out at 1.94 eV.", "The level (−1/−2) lies inside r²SCAN's own conduction band, and would leave the gap if it moved with that edge to HSE06's."]}, "run_times": {"this_property": ["Our DFT code, r²SCAN single point (8 atoms, 60 k-points): 14 s on 4 vCPUs (AMD EPYC).", "Our DFT code, HSE06 single point (8 atoms, 5×5×5 k-mesh): 1.7 min on 16 vCPUs (AMD EPYC).", "Our DFT code, r²SCAN single point with band energies (8 atoms, 135 k-points, bands at 4 k-points): 16 s on 4 vCPUs (AMD EPYC).", "Our DFT code, r²SCAN DFPT Γ-point phonons, permittivity and Born charges with their ground state (8 atoms, 245 k-points, further k-points of its own for the field's response): 2.4 min on 16 vCPUs (AMD EPYC).", "pydefect, finite-size charge corrections, 12 runs: 1 to 4 s each on 4 vCPUs, summing to 27 s.", "Its runs, timed or not, include those on the perfect crystal, and any on an element, but not those behind its hull of competing phases."]}}